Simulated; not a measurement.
{"formula": "Ti3Ta2MoB4", "space_group": "Amm2", "property": "relaxed structure and formation energy", "method": {"name": "r²SCAN", "program": "dft", "known_error": "On alloys and other crystals with few anions or none in our tests, it missed measured formation enthalpies by 0.05 eV per atom and volumes by 1.5% on average. Its competing phases and elements may have used any of our builds. Put on one zero, their energies agreed within 0.13 meV per atom in nine of ten, but about one magnetic run in fifty ended in another state."}, "notes": ["A learned potential took the relaxation's first steps, and DFT finished it. No distortion of lower symmetry was looked for, except any that an order of spins or orbitals brings, so the crystal may be unstable against one.", "The values with spin–orbit coupling rest on a further run, with no atom moved. All the others leave it out.", "The hull is built from a list of measured and predicted phases of these elements, in the same method. Most of those were relaxed by a learned potential and then loosely by DFT, which in a few left the potential's cell as it was.", "In our tests the cohesive energies of 22 transition metals missed by 0.4 eV per atom on average, and a compound carries its elements' errors in proportion.", "The states at the Fermi level are averaged over about 0.1 eV.", "A label such as Ti1 counts that element's sites, in the structure's order.", "The formation energy is relative to ω-Ti (lower in r²SCAN than its usual form), bcc Ta, bcc Mo and α-rhombohedral B.", "Our list of phases has no other structure of this formula, so none was compared."], "structure": {"cell": {"a": 3.206, "b": 8.542, "c": 8.613}, "sites": [["Ti", "2a", 0, 0, 0], ["Ti", "4e", 0.5, 0.2478, 0.4251], ["Ta", "4d", 0, 0.1791, 0.6756], ["Mo", "2a", 0, 0, 0.3557], ["B", "2b", 0.5, 0, 0.5675], ["B", "2b", 0.5, 0, 0.7836], ["B", "4e", 0.5, 0.1052, 0.1784]], "relaxed_in": "r²SCAN", "before_relaxation": {"source": "a calculated one, made by putting other elements into a structure from the Materials Project or the Crystallography Open Database and relaxing it with the learned potential PET-OMat", "space_group": "Amm2", "cell": {"a": 3.213, "b": 8.574, "c": 8.646}, "sites": [["Ti", "2a", 0, 0, 0], ["Ti", "4e", 0.5, 0.2499, 0.4257], ["Ta", "4d", 0, 0.1795, 0.6747], ["Mo", "2a", 0, 0, 0.356], ["B", "2b", 0.5, 0, 0.5655], ["B", "2b", 0.5, 0, 0.7826], ["B", "4e", 0.5, 0.1048, 0.1792]]}}, "values": {"formation_energy_eV_per_atom": -0.709, "energy_above_hull_meV_per_atom": 53, "cohesive_energy_eV_per_atom": 6.74, "band_gap_eV": 0.0, "states_at_fermi_level_per_eV_per_atom": 0.53, "unenhanced_sommerfeld_coefficient_mJ_per_K2_per_mol_of_atoms": 1.24, "density_g_per_cm3": 9.08, "volume_Å3_per_atom": 11.79, "magnetic_order": "none", "formation_energy_with_spin_orbit_eV_per_atom": -0.708, "band_gap_with_spin_orbit_eV": 0.0, "states_at_fermi_level_with_spin_orbit_per_eV_per_atom": 0.53, "dimensions_of_bonding": 3, "is_polar": true, "nearest_neighbours_Å": {"B–B": 1.8, "Mo–B": 2.39, "Ta–B": 2.4, "Ti–B": 2.4}, "neighbours": {"Ti1": "6 B (4 at 2.40 and 2 at 2.46 Å), 6 Ti (4 at 2.76 and 2 at 3.21 Å), 1 Mo at 3.06 Å and 4 Ta (2 at 3.13 and 2 at 3.19 Å)", "Ti2": "4 B (2 at 2.45, 1 at 2.48 and 1 at 2.52 Å), 2 Mo at 2.72 Å, 4 Ta at 2.75 Å and 4 Ti (2 at 2.76 and 2 at 3.21 Å)", "Ta": "6 B (4 at 2.40 and 2 at 2.44 Å), 6 Ti (4 at 2.75, 1 at 3.13 and 1 at 3.19 Å), 3 Ta (1 at 3.06 and 2 at 3.21 Å) and 2 Mo at 3.15 Å", "Mo": "6 B (4 at 2.39 and 2 at 2.43 Å), 5 Ti (4 at 2.72 and 1 at 3.06 Å), 4 Ta at 3.15 Å and 2 Mo at 3.21 Å", "B1": "1 B at 1.86 Å, 4 Ta at 2.40 Å, 2 Mo at 2.43 Å and 2 Ti at 2.45 Å", "B2": "1 B at 1.86 Å, 4 Ta at 2.40 Å and 4 Ti (2 at 2.46 and 2 at 2.48 Å)", "B3": "1 B at 1.80 Å, 2 Mo at 2.39 Å, 4 Ti (2 at 2.40, 1 at 2.45 and 1 at 2.52 Å) and 2 Ta at 2.44 Å"}, "lowest_mixture_of_other_formulas": [{"formula": "TiB", "space_group": "Pnma", "share_of_atoms": 0.4, "formation_energy_eV_per_atom": -0.893, "structure_is_from": "the Materials Project"}, {"formula": "TiTaB2", "space_group": "Amm2", "share_of_atoms": 0.4, "formation_energy_eV_per_atom": -0.912, "structure_is_by_analogy": true}, {"formula": "TaMo", "space_group": "Pm-3m", "share_of_atoms": 0.2, "formation_energy_eV_per_atom": -0.199, "structure_is_from": "OQMD"}], "energy_above_that_mixture_meV_per_atom": 53}, "notes_on_the_results": {"notes": ["No lower state came from starting with parallel or opposed spins."]}, "run_times": {"relaxation_and_ground_state": ["r²SCAN single point, 9 runs (10 atoms): from 11 s (288 k-points, light settings) to 27 s (252 k-points, spin-polarised, light settings) on 4 vCPUs (AMD EPYC), summing to 2.8 min.", "r²SCAN single point, 5 runs (spin-polarised, light settings): from 12 s (10 atoms, 252 k-points) to 26 s (20 atoms, 144 k-points) on 16 vCPUs (AMD EPYC), summing to 99 s.", "r²SCAN relaxation (10 atoms, 288 k-points, 6 steps): 11 s on 16 vCPUs (AMD EPYC).", "r²SCAN single point with band energies (10 atoms, 384 k-points, bands at 283 k-points): 11 s on 16 vCPUs (AMD EPYC).", "r²SCAN single point with density of states (10 atoms, 225 k-points, 1,800-point k-mesh for the density of states): 12 s on 16 vCPUs (AMD EPYC).", "r²SCAN+SOC single point with density of states (10 atoms, 225 k-points, 1,800-point k-mesh for the density of states): 33 s on 16 vCPUs (AMD EPYC).", "Together these used 55 vCPU-minutes."]}}